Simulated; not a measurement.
{"formula": "K5Y2Si4O13F", "space_group": "P2_1/m", "property": "point defect", "of": {"defect": "Cl on O's site", "site": ["O", "2e", 0.7195, 0.25, 0.4921]}, "method": {"name": "r²SCAN supercell at one k-point, searched from several starting structures in PBEsol, corrected for its size, and set against HSE06's band edges", "program": "VASP 6.6.1, with our DFT code for the band edges and the permittivity, and pydefect 0.10.1 for the correction"}, "notes": ["The remaining notes are on the crystal's structure and ground state.", "The gap in r²SCAN is typically 20 to 30% too narrow, by our tests."], "caution": "Some of these results are doubtful; see the notes after them.", "values": {"host_band_gap_eV": 6.17, "stable_charges": [1, -1], "transition_levels": [{"charges": "+1/-1", "above_valence_band_eV": 4.72, "below_conduction_band_eV": 1.45}], "formation_energy_with_fermi_level_at_valence_band_top_eV": {"+1": -1.52, "0": 3.56, "-1": 7.92}, "formation_energy_with_fermi_level_in_mid_gap_eV": 1.56, "growth_for_these_energies": {"favours_the_defect": "most", "chemical_potentials_from_elements_at_0_K_eV": {"Cl": -3.56, "O": -4.65}, "in_equilibrium_with": ["elemental Si", "solid K₂YF₅ from the Materials Project", "solid K₉Y₃Si₁₂O₃₂F₂ from the Materials Project", "solid KCl from the Materials Project", "solid Y₂Si₂O₇ from the Materials Project"]}, "capture_of_a_carrier": {"charge_before": -1, "captures": "hole", "zero_phonon_line_eV": 4.36, "relaxation_energy_eV": 1.8, "mean_phonon_energy_meV": 62, "huang_rhys_factor": 28.9, "classical_barrier_to_nonradiative_capture_eV": 0.91, "emission_peak_if_radiative_eV": 2.56, "emission_width_at_300_K_eV": 0.86}}, "structure": {"cell": {"a": 7.145, "b": 5.779, "c": 17.972, "beta": 92.45}, "sites": [["K", "2e", 0.0246, 0.25, 0.2502], ["K", "2e", 0.2932, 0.25, 0.6838], ["K", "2e", 0.2984, 0.25, 0.4949], ["K", "2e", 0.6284, 0.25, 0.8049], ["K", "2e", 0.7687, 0.25, 0.0107], ["Y", "2e", 0.0944, 0.25, 0.8691], ["Y", "2e", 0.8303, 0.25, 0.6099], ["Si", "2e", 0.2129, 0.25, 0.0766], ["Si", "2e", 0.4615, 0.25, 0.3261], ["Si", "2e", 0.5836, 0.25, 0.168], ["Si", "2e", 0.8362, 0.25, 0.4166], ["O", "2e", 0.1806, 0.25, 0.9865], ["O", "2e", 0.431, 0.25, 0.2343], ["O", "2e", 0.446, 0.25, 0.0917], ["O", "2e", 0.6891, 0.25, 0.3413], ["O", "2e", 0.7195, 0.25, 0.4921], ["O", "4f", 0.0441, 0.5161, 0.5929], ["O", "4f", 0.1268, 0.0179, 0.1126], ["O", "4f", 0.2931, 0.5173, 0.8283], ["O", "4f", 0.3739, 0.0146, 0.3558], ["F", "2e", 0.9592, 0.25, 0.742]], "relaxed_in": "r²SCAN", "starting_structure": "a calculated one from the Materials Project"}, "ground_state": {"method": "r²SCAN", "program": "our DFT code", "energy_above_hull_meV_per_atom": 0, "magnetic_order": "none"}, "notes_on_the_results": {"notes": ["Charges from +1 to −1 were calculated, in a supercell of 100 atoms whose images lie 9.2 Å apart. There, at one mean-value k-point, away from Γ, VASP relaxed 13 defect structures with PBEsol, and then, with r²SCAN, the best at each charge that the defect held. A relaxation stops, often at its first step in the second functional, once it is predicted to gain under 4 meV more in the first or 8 meV in the second, and that gain is counted. One that runs out of steps may have up to 50 meV left. The size correction (after Kumagai and Oba) uses a static permittivity of 8.1 to 11.4 by axis. Of three sites it is on the one that is lowest at a charge of +1, by 0.56 and 1.92 eV in PBEsol. Its other charges were started only there, and on another site its levels may differ. Of the nine sites that O has, only three were calculated.", "Aligned by the mean electrostatic potential, HSE06's valence-band top lies 0.78 eV below r²SCAN's, and its conduction-band bottom 0.21 eV above r²SCAN's, whose gap is 5.18 eV with the supercell's settings. Unless it is said below, a deep level stays put while those edges move, so its depth changes by that edge's shift.", "The level (+1/−1) takes more than one electron at once (negative U), and there the charge 0 lies 0.36 eV higher.", "At a charge of +1, it has 1 Si at 2.14 Å, 1 Y at 2.78 Å and 3 K at 2.97 to 3.05 Å, where O had 1 Si at 1.62 Å, 1 Y at 2.23 Å and 3 K at 2.90 to 3.01 Å, and lies 0.4 Å off the site. At a charge of −1, it has 1 Y at 2.64 Å, 4 K at 2.65 to 3.29 Å, 2 O at 2.93 to 3.07 Å and 1 Si at 3.22 Å, where O had 1 Si at 1.62 Å, 1 Y at 2.23 Å, 2 K at 2.90 Å and 1 O at 3.23 Å, and lies 1.7 Å off the site, and one K atom has moved 0.9 Å away from the defect's site.", "At a charge of −1 the defect can capture a hole from the valence-band top, which frees 4.36 eV. The atoms then move, by 5.9 amu^½ Å in mass-weighted distance, and give 1.80 eV to phonons, so the emission peaks at 2.56 eV. Of that relaxation, 0.35 eV is the correction for the cell's size, mostly for the ions' polarisation beyond it. The motion and its forces are only those within the cell. By the forces that set off that motion, the phonons' mean energy is 62 meV, and so the Huang–Rhys factor is 29. That makes the band 0.79 eV wide at half its height in the cold, and 0.86 eV at 300 K. The two states' parabolas cross 0.91 eV up, which is the classical barrier to capture without light. Any error in HSE06's gap passes into these energies. This capture is at the level (0/−1), 4.36 eV above the valence-band top and 1.81 eV below the conduction-band bottom. That isn't among the levels above, since the state at a charge of 0 misses being stable by 0.36 eV where it comes nearest. In that state, with one unpaired electron and 42% of the atoms' spin on one Si, it has 1 Y at 2.64 Å, 3 K at 2.79 to 3.18 Å, 1 Si at 2.87 Å and 2 O at 3.07 to 3.13 Å, where O had 1 Si at 1.62 Å, 1 Y at 2.23 Å, 2 K at 2.90 Å and 2 O at 3.23 Å, and lies 1.1 Å off the site, and one K atom has moved 0.7 Å away from the defect's site. Stiff modes rule the phonons' mean energy, so the Huang–Rhys factor is a lower bound. The hole is taken from its band's edge, though by this method it first traps itself in this crystal, by 0.89 eV, which would lower the zero-phonon line by as much. In our tests in GaN, this method's emission peaks were 0.15 to 0.9 eV too low.", "Cl₂, F₂ and O₂ are taken as no richer than at 1000 K and 1 bar, and all else is at 0 K. With the Fermi level less than 1.52 eV above the valence-band top its energy is below zero, so it would form until it had pushed the Fermi level back.", "Only the nearest neighbours are listed, so longer bonds may be left out. HSE06 often makes so wide a gap too narrow, by a few tenths of an eV or, in the widest, by over 2 eV, so levels may lie further from one edge or both than is given, and one just inside the true gap may be missed. The edges' error also passes into the formation energies of charged states, and of those with a shallow or localised carrier."], "on_the_method": {"known_error": "Twenty donors' levels were 0.15 eV from measured ones on average, but the seven deeper than 0.1 eV were 0.4 off and the worst 1.4; formation energies were 0.5 eV off for Schottky and Frenkel pairs, nearly all in halides, and a like calculation of neutral oxygen vacancies was 0.8 eV off."}}, "run_times": {"this_property": ["Our DFT code, r²SCAN single point (50 atoms, 12 k-points): 25 s on 4 vCPUs (AMD EPYC).", "Our DFT code, HSE06 single point (50 atoms, 8 k-points): 61 s on 32 vCPUs (AMD EPYC).", "Our DFT code, r²SCAN single point with band energies (50 atoms, 24 k-points, bands at 4 k-points): 12 s on 16 vCPUs (AMD EPYC).", "Our DFT code, r²SCAN DFPT Γ-point phonons, permittivity and Born charges with their ground state (50 atoms, 12 k-points, further k-points of its own for the field's response): 2.6 min on 16 vCPUs (AMD EPYC).", "pydefect, finite-size charge corrections, 13 runs: 2 to 3 s each on 4 vCPUs, summing to 27 s.", "Its runs, timed or not, include those on the perfect crystal, and any on an element, but not those behind its hull of competing phases."]}}